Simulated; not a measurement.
{"formula": "Zn2FeTeO6", "space_group": "P1", "property": "orbital make-up of the electronic states", "method": {"name": "r²SCAN+U (U = 2.5 eV on Fe), with Löwdin's projections of the states", "program": "our DFT code", "known_error": "In our tests on eleven compounds of Cr to Ni, VASP's U, which acts on other orbitals than our DFT code's, gave the d states 1 to 9 points more of the valence edge, in one made the lowest empty state another band's, and moved the d states' centre up by up to 0.4 eV and the anion's p down by up to 0.6 in the five where those were compared, while another choice of orbitals often changes a share by 10 to 60% of itself."}, "notes": ["Our DFT code projects the states on free atoms' orbitals, made orthogonal by Löwdin's method, and our own script averages over energy, so counts and shares are approximate.", "A shell's centre is the mean energy of the middle 80% of its filled states, over all its element's atoms, and its marks are the means around their 10% and 90% points. Its count includes its share of the bonds, so a formally empty shell has one too.", "What a shell has below the lowest energy that is counted, as in the 2s bands of N, O and F, is left out, so its count can be short.", "In our tests against measurement (in arXiv:1505.05245 and arXiv:2007.11150), r²SCAN put the d states of Zn and Cd 1.6 to 3.2 eV too high.", "Energies are from the valence-band top, and states are counted down to −12 eV, or −17 for Zn 3d and Te 5s. A shell may have gaps between its marks, so its centre is a mean and needn't be a level. Weight in a distant band can pull a mark far out, and the centre too.", "The U lowers the filled states of the shell that it acts on and raises the empty ones, so these figures depend on its size.", "The shares of the highest filled and the lowest empty state are means over any states that are degenerate with them. Those within 0.3 eV can differ, since a flatter band nearby can outweigh that state.", "These states are calculated without spin–orbit coupling, which would split Te 5p.", "The remaining notes are on the crystal's structure and ground state.", "In our tests on oxides, the gap in r²SCAN with a U missed measured ones by 0.5 eV on average, and was about as often too wide as too narrow.", "r²SCAN+U can choose the wrong magnetic order, or give one to a crystal that really has none."], "caution": "Some of these results are doubtful; see the notes after them.", "structure": {"cell": {"a": 5.176, "b": 5.209, "c": 5.504, "alpha": 117.28, "beta": 91.23, "gamma": 119.25}, "sites": [["Zn", "1a", 0, 0, 0], ["Zn", "1a", 0.498, 0.9898, 0.4846], ["Fe", "1a", 0.2803, 0.5524, 0.8333], ["Te", "1a", 0.7881, 0.5673, 0.3566], ["O", "1a", 0.0412, 0.4496, 0.1406], ["O", "1a", 0.1621, 0.0302, 0.6164], ["O", "1a", 0.4153, 0.0996, 0.1469], ["O", "1a", 0.5868, 0.7402, 0.6212], ["O", "1a", 0.6809, 0.7222, 0.135], ["O", "1a", 0.8859, 0.451, 0.6206]], "relaxed_in": "r²SCAN+U (U = 2.5 eV on Fe)", "starting_structure": "a calculated one from the Alexandria database"}, "values": {"filled_shells": {"Zn 3d": {"electrons_per_atom": 9.9, "centre_eV": -5.8, "lower_mark_eV": -6.9, "upper_mark_eV": -3.8}, "Fe 3d": {"electrons_per_atom": 6.2, "centre_eV": -3.35, "lower_mark_eV": -6.2, "upper_mark_eV": -0.3}, "Te 5s": {"electrons_per_atom": 0.7, "centre_eV": -11.28, "lower_mark_eV": -11.5, "upper_mark_eV": -8.5}, "Te 5p": {"electrons_per_atom": 1.2, "centre_eV": -7.18, "lower_mark_eV": -8.1, "upper_mark_eV": -4.2}, "O 2p": {"electrons_per_atom": 5.2, "centre_eV": -4.32, "lower_mark_eV": -7.6, "upper_mark_eV": -2.0}}, "shares_within_0.3_eV_of_the_valence_band_top_percent": {"Fe 3d": 88, "O 2p": 10, "the rest": 1}, "shares_within_0.3_eV_of_the_conduction_band_bottom_percent": {"O 2p": 21, "Te 5s": 18, "Te 5p": 1, "the rest": 60}, "shares_of_the_highest_filled_state_percent": {"Fe 3d": 89, "O 2p": 9, "the rest": 1}, "shares_of_the_lowest_empty_state_percent": {"Te 5s": 17, "O 2p": 16, "Te 5p": 1, "the rest": 65}}, "ground_state": {"method": "r²SCAN+U", "program": "our DFT code", "energy_above_hull_meV_per_atom": 61, "magnetic_order": "antiferromagnetic"}, "notes_on_the_results": {"notes": ["The rest of the states lies in shells that aren't named, such as most elements' outer s, or in no orbital, as between the atoms. At the conduction-band bottom it is so large that the named shells are a poor description. Most metals' empty p shells aren't projected on, so their neighbours' counts and shares take in part of that weight.", "The remaining notes are on the crystal's structure and ground state.", "The electrons with a U may settle in several states, and this is the lowest that a search found in this cell."]}, "run_times": {"this_property": ["Our DFT code, r²SCAN+U single point with density of states (20 atoms, 144 k-points, 880-point k-mesh for the density of states, spin-polarised): 4.7 min on 16 vCPUs (Intel Xeon)."]}}